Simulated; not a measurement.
{"formula": "PuRu3C", "space_group": "Pm-3m", "property": "plasma frequency and Fermi velocity", "method": {"name": "r²SCAN", "program": "The DFT code and BoltzTraP2 26.3.1", "known_error": "In our tests on 28 metals, its plasma frequencies missed the measured ones by 13% in the median and were mostly too high, most of all in the magnets Fe and FeSn, at 1.7 and 2.6 times the measured."}, "notes": ["BoltzTraP2 interpolated the bands from 2304 irreducible k-points. The sums over the Fermi surface are at 300 K, without spin–orbit coupling, averaged over magnetic domains. The plasma frequency is Drude's, unscreened. All electrons are taken to have one mean free path λ, which isn't calculated. Correlations that make electrons heavier are left out.", "In reality an actinide's 5f bands are much changed by spin–orbit coupling and by correlation, which are left out, so these figures are only a rough guide wherever those bands reach the Fermi level.", "These are the figures of the magnetic order that is given, and can change much with that order.", "The remaining notes are on the crystal's structure and ground state.", "A partly filled 5f shell has several states in r²SCAN, and a calculation can end in one that is up to 0.1 eV per atom above the lowest, with another gap and another ranking of the magnetic orders. In our tests, r²SCAN's volumes for metals with moments on plutonium ran from 6% too small to 10% too large.", "The ground state's moments on plutonium are the spins alone, without the orbital moments that spin–orbit coupling brings. The real moments on plutonium, and their order, may be quite different, and in many such metals they vanish.", "DFT can miss strong correlation in the 5f bands of plutonium, so the real states at the Fermi level may be quite different.", "r²SCAN can give a metal moments that are too large, or that the real one lacks, and can choose the wrong order."], "caution": "The crystal's structure or ground state is in some doubt; see the notes after the results.", "values": {"plasma_frequency_eV": 4.25, "rms_fermi_velocity_1e5_m_per_s": 4.83, "resistivity_times_mean_free_path_1e-16_ohm_m2": 15.2}, "structure": {"cell": {"a": 4.147}, "sites": [["Pu", "1a", 0, 0, 0], ["Ru", "3c", 0, 0.5, 0.5], ["C", "1b", 0.5, 0.5, 0.5]], "relaxed_in": "r²SCAN", "starting_structure": "a calculated one from the Materials Project"}, "ground_state": {"method": "r²SCAN", "program": "dft", "energy_above_hull_meV_per_atom": 0, "magnetic_order": "antiferromagnetic", "kind_of_order_is_decided_in_this_method": false}, "notes_on_the_results": {"notes": ["On their own k-mesh, these sums have 0.42 states per eV and atom at the Fermi level.", "The remaining notes are on the crystal's structure and ground state.", "The magnetic order is undecided, since the lowest states are too close to rank with confidence."]}, "run_times": {"this_property": ["r²SCAN single point with band energies, 13 runs (10 atoms, 686 k-points, spin-polarised): from 50 s (bands at 64 k-points) to 2.0 min (bands at 576 k-points) on 16 vCPUs (AMD EPYC), summing to 16 min.", "BoltzTraP2, band interpolation and Boltzmann transport, 5 runs (10 atoms, 18 bands): from 10 s (64 irreducible k-points) to 68 s (2,304 irreducible k-points) on 4 vCPUs (AMD EPYC), summing to 2.0 min.", "Together these used 4.3 vCPU-hours."]}}